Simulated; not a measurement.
{"formula": "GeBrCl", "space_group": "P-1", "property": "effective masses", "method": {"name": "r²SCAN+rVV10 without spin–orbit coupling or phonons, as the bare bands' conductivity masses, averaged over each edge's carriers at 300 K", "program": "The DFT code and BoltzTraP2 26.3.1", "known_error": "We have no test on crystals of molecules, whose masses depend strongly on the functional, and whose real carriers often hop as small polarons."}, "notes": ["A carrier's mass is the harmonic mean over directions.", "The distance to the next band is the least at one k-point, among the states within 0.1 eV of the edge.", "Coordinates of k are in the reciprocal axes of the conventional cell.", "The remaining notes are on the crystal's structure and ground state.", "In a crystal of molecules, the gap in r²SCAN+rVV10 was typically 35 to 45% narrower than by G₀W₀ in our tests."], "caution": "The crystal's structure or ground state is in some doubt; see the notes after the results.", "structure": {"cell": {"a": 4.365, "b": 6.739, "c": 6.396, "alpha": 76.73, "beta": 70.66, "gamma": 76.26}, "sites": [["Ge", "2i", 0.2363, 0.2262, 0.488], ["Br", "2i", 0.3116, 0.6002, 0.2607], ["Cl", "2i", -0.0393, 0.8447, 0.7741]], "relaxed_in": "r²SCAN+rVV10", "starting_structure": "a calculated one, made by putting other elements into a structure from the Materials Project or the Crystallography Open Database and relaxing it with the learned potential PET-OMat"}, "values": {"electron_mass_mₑ": 0.87, "electron_masses_by_direction_mₑ": {"at 17° from [1−10]": 0.37, "at 13° from [110]": 2.0, "at 11° from c": 3.9}, "electron_density_of_states_mass_mₑ": 2.6, "effective_density_of_conduction_states_at_300_K_per_cm3": 1.1e+20, "conduction_bottom_at": "near k = (0.04, −0.4, 0.4)", "distance_to_the_next_conduction_band_eV": 0.49, "hole_mass_mₑ": 1.2, "hole_masses_by_direction_mₑ": {"at 3° from [1−10]": 0.59, "at 14° from c": 1.8, "at 27° from [11−1]": 3.8}, "hole_density_of_states_mass_mₑ": 2.3, "effective_density_of_valence_states_at_300_K_per_cm3": 8.5e+19, "valence_top_at": "near k = (0.19, 0.19, 0)", "distance_to_the_next_valence_band_eV": 0.51}, "ground_state": {"method": "r²SCAN+rVV10", "program": "dft", "energy_above_hull_meV_per_atom": 25, "magnetic_order": "none"}, "notes_on_the_results": {"notes": ["The remaining notes are on the crystal's structure and ground state.", "The crystal's relaxation moved far from the starting structure.", "Another structure of this formula, one from our own calculations in space group Pnma, whose strongest bonds, judged by their lengths, form chains, lies 23 meV per atom below the crystal."]}, "run_times": {"this_property": ["r²SCAN+rVV10 single point with band energies, 5 runs (6 atoms, 60 k-points): from 5 s to 24 s (both of those: bands at 320 k-points) on 16 vCPUs (Intel Xeon), summing to 49 s.", "r²SCAN+rVV10 single point with band energies (6 atoms, 60 k-points, bands at 2 k-points): 5 s on 4 vCPUs (Intel Xeon).", "BoltzTraP2, band interpolation and Boltzmann transport (6 atoms, 4 bands, 670 irreducible k-points): 13 s on 4 vCPUs (AMD EPYC).", "Together these used 14 vCPU-minutes."]}}